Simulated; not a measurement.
{"material": "amorphous Sb₂₄Ge₇Se₆₉", "family": "selector and phase-change alloys", "design": {"base": "Se", "second": "Ge", "second_percent": 7, "third": "Sb", "third_percent": 24, "fourth": null, "fourth_percent": 0}, "nominal_atomic_percent": {"Ge": 7.0, "Sb": 24.0, "Se": 69.0}, "method": "One cell of this glass, which learned potentials quenched from the melt and DFT then relaxed. One cell's values scatter about the glass's. The melts were cooled under a load, which was chosen to bring six trial glasses near their measured densities. So fast a quench leaves more disorder than a real glass has, and the composition may really crystallise or unmix. The cells were relaxed in r²SCAN+rVV10 at one k-point, without spin, first by VASP and then more tightly by our DFT code, which moved this cell's atoms by up to 1.40 Å. The density, the neighbours, the spectrum and HSE06's levels are our DFT code's, of the cells as it left them. The moduli, the formation energy and any dielectric constant are VASP's, of the cells as VASP had left them. A cell counts as relaxed if no force is over 0.15 eV/Å. A learned potential proposes how the ions follow a strain or a field, and directions in which it slides are pinned. That can leave one cell's modulus a fifth too high. The moduli are Voigt's averages, an upper bound. Neighbours are counted within 0.4 Å of the sum of their covalent radii but not across four-membered rings, and their means are over the atoms. The mean bond length averages each kind of bond's median. The formation energy is from the elements' crystals and molecules, whose runs had their own cutoff and k-meshes, with no correction. The electrons' responses are plain r²SCAN's. The spectrum is our DFT code's, of independent electrons on a 2×2×2 mesh, with the empty bands raised by HSE06's shift. Tauc's line is fitted where α is 100,000 to 400,000 per cm. The index is at 1550 nm, from that spectrum alone. The index leaves out the defects' absorption, below the Tauc gap or under 0.25 eV in r²SCAN. From that cut up to the foot of the range of Tauc's fit, or to 0.2 eV above the cut if that is higher, ε₂ is capped by a curve of Tauc's form, (1 − cut/E)², which is scaled to meet the spectrum there, so that ε₂ falls to zero with no step. That shape is a choice. The cut, and the share of ε₂ that the cap keeps, are the whole glass's. A nearly gapless cell's index can be a fifth from the others'. In plain r²SCAN this cell's gap is 0.97 eV at Γ, but 0.89 eV on the spectrum's mesh, so a gap at Γ overstates its band gap.", "check_against_measurements": {"summary": "Against measurements on chalcogenide films and glasses, this method's mean error, and its root-mean-square error in a change, were: density 3% low and 4% (32 cases, and 1 with no value); Young's modulus 14% low and 20% (32 cases); index 7% high and 11% (18 cases); dielectric constant κ 4% high and 24% (8 cases, and 2 with no value); Tauc gap 22% low and 29% (27 cases). Over amorphous materials of all sorts, they were 1% high and 2% for 50 bond lengths, and 1% high and 13% for 53 coordination numbers. Between like materials the Tauc gap did no better than predicting no change. There were too few cases to judge dielectric constant κ. No formation energy or thermal conductivity was compared. The check didn't have the cap on the spectrum, or our DFT code's relaxation, spectra and levels, so the errors with those are untested.", "properties": {"density": {"bar": "met", "least_change_taken_as_resolved": "10%"}, "Young's modulus": {"bar": "missed, with an error in a change of 20%, against a bar of 13% and 44% for predicting no change", "least_change_taken_as_resolved": "22%"}, "refractive index": {"bar": "missed, with an error in a change of 11%, against a bar of 3.5% and 22% for predicting no change", "least_change_taken_as_resolved": "13%"}, "mean bond length": {"bar": "missed, with an error in a change of 2.7% among films, against a bar of 2% and 22% for predicting no change", "least_change_taken_as_resolved": "4%"}, "mean coordination number": {"bar": "missed, with an error in a change of 13% (15% among films), against a bar of 10% and 69% for predicting no change", "least_change_taken_as_resolved": "17%"}}, "failed": {"Tauc gap, between like materials": "an error in a change of 29%, against a bar of 9% and 24% for predicting no change"}}, "atoms_in_the_cell": {"Ge": 7, "Sb": 24, "Se": 69}, "density_g_per_cm3": 4.922, "youngs_modulus_gpa": null, "mean_coordination": 2.44, "mean_bond_length_angstrom": 2.532, "formation_energy_ev_per_atom": -0.136, "refractive_index": 2.997, "tauc_gap_ev": 1.371, "bulk_modulus_gpa": null, "shear_modulus_gpa": null, "hse06_gap_between_levels_at_gamma_ev": 1.38, "failures": ["It gave no response to a field. As VASP had left it, its gap in r²SCAN is under 0.25 eV, which is too narrow for a finite field."], "structure_from_the_learned_potential": {"cubic_cell_side_angstrom": 14.386, "positions_angstrom": {"Ge": [[10.69, 2.043, 11.584], [11.323, 2.972, 0.421], [3.347, 7.559, 0.217], [4.407, 1.775, 0.706], [1.761, 2.89, 8.421], [14.35, 13.321, 3.474], [5.28, 13.277, 8.687]], "Sb": [[11.227, 6.894, 12.418], [6.95, 0.658, 5.826], [3.033, 14.319, 4.633], [6.743, 13.818, 13.92], [13.457, 5.116, 9.844], [10.35, 13.63, 3.846], [7.321, 5.61, 3.404], [13.02, 11.282, 11.717], [0.112, 11.931, 0.409], [8.537, 9.635, 11.194], [7.162, 3.734, 9.494], [3.654, 3.889, 12.677], [2.822, 10.396, 12.599], [8.473, 9.774, 6.914], [2.526, 4.917, 2.212], [13.67, 1.973, 6.223], [5.622, 7.808, 9.356], [9.984, 7.995, 4.179], [1.644, 12.952, 9.775], [0.176, 5.686, 5.629], [11.901, 5.211, 2.788], [8.955, 8.397, 0.627], [1.507, 8.564, 3.215], [7.511, 11.738, 2.871]], "Se": [[13.842, 6.767, 11.842], [2.863, 1.686, 11.387], [1.187, 6.608, 0.724], [10.988, 8.958, 10.782], [0.79, 13.392, 5.671], [14.18, 10.262, 7.522], [0.404, 9.671, 13.489], [11.013, 12.991, 10.364], [9.37, 1.76, 5.821], [6.596, 4.115, 6.953], [10.113, 11.276, 2.753], [3.483, 7.926, 12.254], [12.031, 11.971, 14.034], [4.298, 13.814, 0.388], [10.489, 2.818, 9.347], [8.098, 7.687, 8.571], [12.549, 0.357, 2.946], [4.922, 2.53, 2.969], [2.282, 10.444, 10.036], [12.718, 1.153, 14.197], [13.526, 7.784, 4.478], [4.713, 5.704, 0.711], [13.68, 12.235, 8.65], [12.651, 4.898, 0.286], [4.402, 4.899, 7.043], [2.241, 9.777, 5.499], [14.248, 1.518, 8.79], [5.99, 10.955, 8.717], [10.874, 9.069, 6.349], [3.67, 9.553, 1.344], [5.715, 5.526, 10.611], [7.268, 2.96, 2.928], [9.265, 11.767, 9.366], [7.605, 12.554, 5.404], [7.835, 14.186, 1.857], [10.528, 2.931, 2.631], [7.139, 0.308, 8.386], [2.24, 2.548, 0.073], [1.645, 5.02, 9.456], [4.446, 7.242, 7.097], [1.82, 2.891, 6.056], [1.624, 0.158, 2.32], [9.463, 4.953, 9.401], [11.398, 12.82, 6.078], [5.888, 11.148, 11.101], [6.674, 11.182, 14.036], [9.783, 14.273, 11.944], [8.961, 11.14, 13.372], [8.002, 7.484, 12.809], [12.459, 4.301, 6.598], [13.003, 2.153, 12.075], [13.895, 11.08, 2.849], [12.925, 7.038, 8.187], [3.805, 2.021, 9.258], [14.253, 4.121, 3.485], [9.486, 3.167, 13.275], [0.317, 13.311, 12.013], [5.894, 2.764, 13.539], [3.482, 13.187, 7.259], [10.785, 0.47, 7.194], [2.968, 6.612, 4.154], [4.05, 12.159, 3.421], [14.311, 8.683, 9.27], [4.709, 13.353, 11.06], [7.522, 8.861, 4.563], [4.396, 10.496, 5.029], [8.901, 5.846, 1.366], [11.52, 8.332, 0.171], [9.319, 5.608, 5.103]]}}, "structure_relaxed_by_dft": {"cubic_cell_side_angstrom": 14.416, "positions_angstrom": {"Ge": [[10.748, 1.886, 11.761], [11.349, 3.009, 0.536], [3.339, 7.613, 0.221], [4.437, 1.873, 0.737], [1.749, 2.804, 8.527], [14.198, 13.467, 3.418], [5.517, 13.359, 8.353]], "Sb": [[11.254, 6.82, 12.572], [7.109, 0.846, 5.898], [2.912, 0.169, 4.3], [6.666, 14.036, 13.552], [13.552, 4.762, 10.355], [10.153, 13.717, 3.829], [7.347, 5.484, 3.389], [13.182, 11.249, 11.618], [0.285, 11.832, 0.404], [8.717, 9.591, 11.028], [7.055, 3.409, 9.582], [3.557, 4.058, 12.834], [2.851, 10.191, 12.62], [8.385, 9.694, 7.139], [2.749, 5.21, 2.551], [13.85, 1.741, 6.215], [5.773, 7.627, 9.698], [9.783, 8.093, 4.258], [1.677, 12.503, 9.282], [0.316, 5.808, 5.778], [11.907, 5.432, 2.776], [8.807, 8.451, 0.501], [1.521, 8.898, 3.728], [7.401, 11.997, 2.523]], "Se": [[13.889, 6.741, 11.984], [2.583, 1.916, 11.731], [1.27, 6.764, 1.053], [11.188, 8.844, 10.869], [0.724, 13.693, 5.651], [13.832, 9.91, 7.468], [0.388, 9.572, 13.458], [11.208, 13.071, 10.45], [9.84, 1.642, 5.933], [6.565, 4.106, 7.091], [9.954, 11.381, 2.59], [3.344, 7.675, 12.248], [12.348, 12.199, 13.887], [4.299, 13.962, 0.225], [10.62, 2.6, 9.485], [8.114, 7.468, 8.559], [12.43, 0.546, 3.187], [5.081, 2.411, 3.012], [2.303, 9.907, 9.584], [12.619, 1.063, 0.137], [13.666, 7.982, 4.689], [4.828, 6.002, 1.02], [13.601, 12.042, 8.455], [12.786, 4.862, 0.363], [4.37, 4.9, 7.235], [2.166, 10.232, 5.936], [14.251, 1.407, 8.784], [5.258, 10.978, 8.19], [10.758, 8.887, 6.502], [3.755, 9.857, 0.755], [5.746, 5.275, 10.791], [7.441, 2.896, 2.844], [9.681, 11.701, 9.318], [7.449, 12.763, 5.055], [7.957, 14.303, 1.4], [10.552, 3.146, 2.76], [7.668, 14.337, 8.249], [2.276, 2.839, 0.398], [1.562, 4.993, 9.425], [4.387, 7.238, 7.53], [1.858, 2.954, 6.158], [1.365, 0.19, 2.087], [9.372, 4.592, 9.553], [11.245, 12.545, 5.856], [5.715, 11.118, 10.618], [6.7, 11.385, 13.585], [9.833, 14.14, 12.095], [9.036, 11.096, 13.225], [8.101, 7.417, 12.68], [12.447, 4.841, 6.73], [13.045, 1.827, 12.342], [13.778, 11.212, 2.818], [12.311, 6.274, 8.618], [3.61, 1.755, 9.61], [14.192, 4.298, 3.702], [9.56, 3.177, 13.355], [0.738, 13.089, 11.596], [5.852, 2.97, 13.608], [4.314, 0.251, 6.853], [11.22, 0.164, 7.144], [3.054, 6.934, 4.507], [3.736, 12.297, 3.354], [0.211, 8.768, 9.355], [4.667, 13.321, 10.644], [7.381, 8.986, 4.82], [4.298, 10.844, 5.109], [8.907, 5.914, 1.356], [11.406, 8.383, 0.242], [9.302, 5.632, 5.093]]}}, "structure_as_vasp_had_left_it": {"cubic_cell_side_angstrom": 14.431, "positions_angstrom": {"Ge": [[10.715, 1.999, 11.542], [11.372, 2.949, 0.336], [3.32, 7.588, 0.266], [4.415, 1.831, 0.745], [1.801, 2.916, 8.46], [14.355, 13.353, 3.495], [5.411, 13.277, 8.586]], "Sb": [[11.332, 6.87, 12.578], [7.026, 0.7, 5.861], [3.049, 14.406, 4.503], [6.757, 13.93, 13.93], [13.504, 5.17, 9.895], [10.341, 13.644, 3.827], [7.381, 5.551, 3.349], [13.167, 11.259, 11.724], [0.065, 11.968, 0.428], [8.631, 9.664, 11.205], [7.274, 3.759, 9.537], [3.641, 3.952, 12.767], [2.82, 10.359, 12.676], [8.483, 9.803, 7.047], [2.588, 4.964, 2.363], [13.76, 2.052, 6.222], [5.698, 7.793, 9.569], [9.921, 8.134, 4.177], [1.857, 12.871, 9.814], [0.174, 5.717, 5.668], [11.966, 5.292, 2.655], [8.88, 8.379, 0.589], [1.395, 8.59, 3.311], [7.439, 11.792, 2.858]], "Se": [[13.925, 6.869, 11.888], [2.879, 1.777, 11.49], [1.177, 6.641, 0.886], [11.121, 9.016, 11.008], [0.819, 13.566, 5.667], [13.964, 10.315, 7.58], [0.356, 9.691, 13.546], [11.134, 12.993, 10.357], [9.496, 1.743, 5.804], [6.681, 4.194, 6.989], [10.056, 11.29, 2.735], [3.415, 7.864, 12.331], [12.073, 12.014, 13.95], [4.329, 13.904, 0.434], [10.461, 2.781, 9.307], [8.171, 7.694, 8.692], [12.549, 0.319, 2.937], [4.972, 2.522, 3.02], [2.31, 10.323, 10.055], [12.722, 1.089, 14.179], [13.493, 7.795, 4.448], [4.723, 5.801, 0.852], [13.865, 12.374, 8.593], [12.8, 4.81, 0.167], [4.493, 4.995, 7.122], [1.991, 9.895, 5.62], [14.344, 1.519, 8.779], [5.682, 10.884, 8.626], [10.868, 9.043, 6.389], [3.559, 9.669, 1.255], [5.688, 5.448, 10.667], [7.328, 2.927, 2.891], [9.5, 11.71, 9.314], [7.56, 12.612, 5.366], [7.866, 14.211, 1.852], [10.598, 2.989, 2.559], [7.356, 0.17, 8.366], [2.241, 2.635, 0.16], [1.643, 5.039, 9.531], [4.514, 7.336, 7.288], [1.857, 3.023, 6.083], [1.56, 0.078, 2.237], [9.585, 4.987, 9.432], [11.372, 12.778, 6.058], [5.851, 11.135, 11.035], [6.681, 11.299, 13.972], [9.774, 14.274, 11.855], [9.002, 11.15, 13.424], [8.046, 7.484, 12.756], [12.535, 4.365, 6.732], [13.038, 2.016, 12.026], [13.869, 11.096, 2.864], [13.025, 7.094, 8.204], [3.823, 2.042, 9.351], [14.236, 4.141, 3.524], [9.527, 3.161, 13.233], [0.532, 13.245, 12.049], [5.9, 2.837, 13.632], [3.592, 13.539, 7.23], [10.958, 0.459, 7.146], [2.929, 6.697, 4.298], [3.987, 12.116, 3.472], [14.246, 8.807, 9.414], [4.78, 13.342, 10.987], [7.468, 8.891, 4.764], [4.174, 10.535, 5.191], [8.818, 5.786, 1.204], [11.476, 8.296, 0.327], [9.449, 5.633, 4.953]]}}, "notes_on_the_results": {"why_null": "Values of youngs_modulus_gpa, bulk_modulus_gpa and shear_modulus_gpa that aren't known to be sound are left out."}, "run_times": ["melt and quench on a learned NEP in LAMMPS, and an anneal on PET-MAD-S 1.6, 6 runs (100 atoms): 974 to 1,531 s each on 4 vCPUs (AMD EPYC).", "r²SCAN+rVV10 relaxation in our DFT code, 6 runs (100 atoms): 85 to 435 s each on 8 vCPUs (AMD EPYC, Intel Xeon).", "r²SCAN optical spectrum and HSE06 levels in our DFT code, 6 runs (100 atoms): 121 to 295 s each on 16 vCPUs (AMD EPYC, Intel Xeon)."]}